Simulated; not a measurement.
{"formula": "Y8PtP3Te4", "space_group": "R-3m", "property": "magnetic ground state among collinear orders", "method": {"name": "r²SCAN+rVV10", "program": "dft", "known_error": "On metals with no moment on V to Ni or in an f shell in our tests, it told rightly whether a magnet has a net moment or is an antiferromagnet in 4 of 7, gave moments to 7 of 18 that have no magnetic order, and made weak magnets' moments several times too large. Its competing phases and elements may have used any of our builds. Put on one zero, their energies agreed within 0.13 meV per atom in nine of ten, but about one magnetic run in fifty ended in another state."}, "notes": ["The moments are spins alone, and a site's is that within a sphere whose radius is about 0.4 of its atom's shortest bond.", "A label such as Y2 counts that element's sites, in the structure's order.", "The values with spin–orbit coupling rest on a further run, with no atom moved and the spins started along c. All the others leave it out."], "caution": "Some of these results are doubtful; see the notes after them.", "values": {"magnetic_order": "ferromagnetic", "kind_of_order_is_decided_in_this_method": false, "net_moment_μB_per_formula_unit": 1.18, "magnetisation_T": 0.033, "site_moments_μB": {"Y2": 0.06}, "spin_polarisation_at_fermi_level_percent": -2, "with_spin_orbit": {"net_spin_moment_μB_per_formula_unit": 0.66}, "without_it_on_the_same_k_points": {"net_spin_moment_μB_per_formula_unit": 1.15}, "list_of_orders": [{"order": "parallel spins", "energy_meV_per_magnetic_atom": 0}, {"order": "no moments", "energy_meV_per_magnetic_atom": 3.5}]}, "structure": {"cell": {"a": 8.304, "c": 20.942}, "sites": [["Y", "6c", 0, 0, 0.2627], ["Y", "18h", 0.1671, 0.8329, 0.5956], ["Pt", "3a", 0, 0, 0], ["P", "9e", 0.5, 0, 0], ["Te", "3b", 0, 0, 0.5], ["Te", "9d", 0.5, 0, 0.5]], "relaxed_in": "r²SCAN+rVV10", "starting_structure": "a calculated one from the Alexandria database"}, "ground_state": {"method": "r²SCAN+rVV10", "program": "dft", "energy_above_hull_meV_per_atom": 53}, "notes_on_the_results": {"notes": ["By their coarse meshes of k-points, the list's energies can be several meV off.", "The polarisation is averaged over about 0.1 eV, and is negative since it favours the minority spin.", "The magnetic order is undecided, since a rougher run with opposed spins, which are slight within the atomic spheres, ended near or below parallel spins and wasn't followed up. The values are for the lowest of the other states. The pairs that Te bridges at over 140° are Y–Te–Y at 6.25 Å (180°). DFT often gives a metal weak moments that the real one lacks, so this one's may not be real.", "No state is clearly lower than this one, of those found from seven collinear starts. The list's distances and energies, per magnetic atom, are from rougher runs with fewer k-points, on the structure relaxed from parallel spins. With the full k-points, and relaxed only where that promised a gain, the best other state lies 4.0 meV per magnetic atom higher. One rougher run, whose opposed spins are slight within the atomic spheres, ended 1.3 meV per magnetic atom below parallel spins, and isn't counted among the other states. So parallel spins may lead by less or not at all. The atoms that count as magnetic here are 3/4 of the Y."]}}